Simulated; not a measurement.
{"formula": "ZrZn2Si", "space_group": "P4/mmm", "property": "plasma frequency and Fermi velocity", "method": {"name": "r²SCAN", "program": "The DFT code and BoltzTraP2 26.3.1", "known_error": "In our tests on 28 metals, its plasma frequencies missed the measured ones by 13% in the median and were mostly too high, most of all in the magnets Fe and FeSn, at 1.7 and 2.6 times the measured."}, "notes": ["BoltzTraP2 interpolated the bands from 294 irreducible k-points. The sums over the Fermi surface are at 300 K, without spin–orbit coupling. The plasma frequency is Drude's, unscreened. All electrons are taken to have one mean free path λ, which isn't calculated. Correlations that make electrons heavier are left out."], "structure": {"cell": {"a": 3.906, "c": 4.133}, "sites": [["Zr", "1a", 0, 0, 0], ["Zn", "2e", 0, 0.5, 0.5], ["Si", "1c", 0.5, 0.5, 0]], "relaxed_in": "r²SCAN", "starting_structure": "a calculated one from the Alexandria database"}, "values": {"plasma_frequency_eV": 5.92, "rms_fermi_velocity_1e5_m_per_s": 9.5, "resistivity_times_mean_free_path_1e-16_ohm_m2": 14.1, "lowest_plasma_frequency_eV": 5.29, "highest_plasma_frequency_eV": 6.21, "resistivity_times_mean_free_path_along_best_axis_1e-16_ohm_m2": 12.9, "resistivity_times_mean_free_path_along_worst_axis_1e-16_ohm_m2": 17.3}, "ground_state": {"method": "r²SCAN", "program": "dft", "energy_above_hull_meV_per_atom": 81, "magnetic_order": "none"}, "notes_on_the_results": {"notes": ["The plasma frequency is 6.21 eV in the ab plane and 5.29 along c, with a root mean square of 5.92. On their own k-mesh, these sums have 0.23 states per eV and atom at the Fermi level.", "The resistivity times λ is 12.9 × 10⁻¹⁶ Ω m² in the ab plane and 17.3 along c, with a harmonic mean of 14.1."]}, "run_times": {"this_property": ["r²SCAN single point with band energies, 3 runs (4 atoms, 686 k-points): from 8 s (bands at 120 k-points) to 13 s (bands at 320 k-points) on 4 vCPUs, summing to 30 s.", "BoltzTraP2, band interpolation and Boltzmann transport, 2 runs (4 atoms, 3 bands): 6 s (120 irreducible k-points) and 7 s (294 irreducible k-points) on 4 vCPUs (AMD EPYC).", "Together these used 2.9 vCPU-minutes."]}}